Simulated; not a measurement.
{"formula": "Lu2NBr3", "space_group": "C2/m", "property": "refractive index and optical absorption", "method": {"name": "r²SCAN+rVV10 by independent particles, moved to HSE06's gap, without excitons, local fields, phonons or spin–orbit coupling", "program": "dft", "known_error": "In our tests on 54 crystals with direct gaps over 1.2 eV, it missed the refractive index measured below the gap by 3% on average, while Abbe numbers were about a quarter too high, and absorption near the edge was often only half the measured."}, "notes": ["Local fields would lower the index and the absorption most for light polarised perpendicular to its layers. In our tests on four layered semiconductors, that index less the one within the layers was 0.2 to 0.6 too high, so a large birefringence may be half the real one, and a small one many times too small or of the wrong sign.", "The onsets share the error of HSE06's gap. In our tests on 150 semiconductors to which it gave 1 to 4 eV, HSE06 missed the measured gap by 0.3 eV on average, and was up to about 1 eV too narrow in ionic ones.", "Coordinates of k are in the reciprocal axes of the conventional cell.", "The remaining notes are on the crystal's structure and ground state.", "The gap of a halide in r²SCAN+rVV10 is typically 25 to 35% too narrow, by our tests."], "structure": {"cell": {"a": 16.937, "b": 3.746, "c": 10.963, "beta": 122.76}, "sites": [["Lu", "4i", 0.0779, 0, 0.4576], ["Lu", "4i", 0.366, 0, 0.2148], ["N", "4i", 0.0746, 0, 0.6544], ["Br", "4i", 0.1649, 0, 0.015], ["Br", "4i", 0.2781, 0, 0.3838], ["Br", "4i", 0.454, 0, 0.7577]], "relaxed_in": "r²SCAN+rVV10", "starting_structure": "a calculated one from the Alexandria database"}, "values": {"refractive_index_at_long_wavelengths": 2.09, "electronic_permittivity": 4.36, "refractive_index_at_589_nm": 2.15, "refractive_index_at_589_nm_by_polarisation": {"at 21° from a": 2.11, "along b": 2.14, "at 54° from c": 2.19}, "birefringence_at_long_wavelengths": 0.065, "birefringence_at_589_nm": 0.075, "abbe_number": 25, "onset_of_direct_absorption_at_1_per_μm_eV": 3.61, "onset_above_band_gap_eV": 0.72, "onset_of_direct_absorption_at_10_per_μm_eV": 5.05, "direct_absorption_at_589_nm_per_μm": 0, "efficiency_of_an_ideal_solar_cell_0.5_μm_thick_by_direct_absorption_percent": 1.1}, "ground_state": {"method": "r²SCAN+rVV10", "program": "dft", "energy_above_hull_meV_per_atom": 46, "magnetic_order": "none"}, "notes_on_the_results": {"notes": ["Every transition is moved up by 0.74 eV, which makes the least direct gap 3.30 eV, as in HSE06. The band gap in HSE06 is 2.89 eV, and without phonons nothing is absorbed between the two.", "The transition across r²SCAN+rVV10's least direct gap, at a point near k = (0.81, 0, −0.15), is weak: its Kane energy 2|p|²/m is 0.03 eV, as a mean over polarisations. The first transition at that point whose mean Kane energy is 1 eV or more lies 2.93 eV higher.", "Direct absorption that is under 1 per μm, but can still matter in a thick piece, begins at the least direct gap of 3.30 eV.", "Some polarisation reaches 1 per μm at 3.33 eV, and at 3.83 eV all of them do, a spread of 0.51 eV. The first polarisation lies at 22° from a and the last along a, 24° apart. In between, the strongest absorption falls back to 1.3 per μm, at 3.58 eV.", "Up to 10 eV, the mean ε₂, smoothed by 0.1 eV, has peaks of 5.5 at 6.5 eV and 6.7 at 8.7 eV.", "Sunlight (AM1.5G) offers 2.5 mA/cm² above the band gap of 2.89 eV, of which a film 500 nm thick on a mirror, with no reflection at its front, absorbs 0.5 by direct transitions. With only the radiative loss of a perfect absorber with that gap, a film's efficiency would be 1.1%. With so indirect a gap a real film also absorbs with a phonon's help, as silicon does, and could be far more efficient."]}, "run_times": {"this_property": ["HSE06 single point with band energies (12 atoms, 36 k-points, bands at 5 k-points): 41 s on 16 vCPUs (Intel Xeon).", "r²SCAN+rVV10 single point with independent-particle optics (12 atoms, 81 k-points, 150 bands, k·p interpolation between the k-points): 82 s on 4 vCPUs (Intel Xeon).", "r²SCAN+rVV10 single point with independent-particle optics (12 atoms, 81 k-points, 1 k-point for the optics, 45 empty bands): 39 s on 4 vCPUs (Intel Xeon).", "Together these used 19 vCPU-minutes."]}}